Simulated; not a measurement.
{"formula": "Cd8Te7Se", "space_group": "F-43m", "property": "point defect", "of": {"defect": "In on Cd's site", "site": ["Cd", "16e", 0.1254, 0.1254, 0.1254]}, "method": {"name": "HSE06 supercell at one k-point, with the atoms relaxed from where r²SCAN+rVV10 left them after a search in PBEsol, and corrected for its size, with r²SCAN+rVV10's changes of energy in a larger supercell of 128 atoms", "program": "VASP 6.6.1, with our DFT code for the band gap and the permittivities, and pydefect 0.10.1 for the correction", "known_error": "Twenty donors' levels were 0.13 eV from measured ones on average, but the eight deeper than 0.1 eV were 0.3 off and the worst 1.2; those tests had no larger supercell and no relaxation in the hybrid."}, "notes": ["Only the nearest neighbours are listed, so longer bonds may be left out. An element's sites are numbered in the order in which the structure lists them.", "A shallow level's depth isn't the hybrid's own, since the model takes its mass and permittivity from the study in r²SCAN.", "The remaining notes are on the crystal's structure and ground state.", "Without spin–orbit coupling, a narrow gap in r²SCAN+rVV10 of a compound of Sb, Te, Hg or Tl can be too wide as well as too narrow.", "With spin–orbit coupling a gap in r²SCAN+rVV10 is usually too narrow, so it needn't be nearer the real one than the gap without."], "caution": "Some of these results are doubtful; see the notes after them.", "values": {"host_band_gap_eV": 1.4, "stable_charges": [1, 0], "transition_levels": [{"charges": "+1/0", "above_valence_band_eV": 1.39, "below_conduction_band_eV": 0.01, "kind": "shallow donor"}]}, "structure": {"cell": {"a": 12.931}, "sites": [["Cd", "16e", 0.1254, 0.1254, 0.1254], ["Cd", "16e", 0.6201, 0.6201, 0.6201], ["Te", "4a", 0, 0, 0], ["Te", "24g", 0.5011, 0.25, 0.25], ["Se", "4b", 0.5, 0.5, 0.5]], "relaxed_in": "r²SCAN+rVV10", "starting_structure": "an ordered model of a disordered alloy, made by putting other elements into a structure from the Materials Project or the Crystallography Open Database and relaxing it with the learned potential PET-OMat"}, "ground_state": {"method": "r²SCAN+rVV10", "program": "our DFT code", "energy_above_hull_meV_per_atom": 7, "magnetic_order": "none"}, "notes_on_the_results": {"notes": ["Charges from +1 to −1 were calculated, in a supercell of 64 atoms whose images lie 12.9 Å apart. There, at one mean-value k-point, away from Γ, VASP relaxed 18 defect structures with PBEsol, and then, with r²SCAN+rVV10, the best at each charge that the defect held. A relaxation stops, often at its first step in the second functional, once it is predicted to gain under 4 meV more in the first or 8 meV in the second, and that gain is counted. One that runs out of steps may have up to 50 meV left. The size correction (after Kumagai and Oba) uses a static permittivity of 10.5. Each of two sites of Cd had its own search through the charges. The numbers here are for the site Cd1, on which the defect costs least in r²SCAN+rVV10, to within 0.05 eV, at a charge of +1.", "VASP then relaxed the perfect cell and three of the defect's structures in HSE06, on the same lattice but without dispersion forces. The perfect cell's atoms moved by up to 0.01 Å, which gained 0.00 eV, and the defect's structures were given the same moves beforehand. The valence-band top is the perfect cell's highest level, moved by r²SCAN's step from its k-point to the true top. The gap of 1.40 eV is HSE06's by our DFT code on r²SCAN's structure, plus the 0.01 eV by which relaxing widened it at the cell's k-point. These values leave out spin–orbit coupling, which narrows the ground state's gap by 0.25 eV.", "With r²SCAN+rVV10, VASP also relaxed the states that are stable or nearly so in a larger supercell, of 128 atoms whose images lie 18.3 Å apart, and corrected them likewise. That changed their energies by +0.01 eV at +1. HSE06 wasn't run in that cell, and its energies at those charges are given the same changes.", "As the Fermi level rises through the gap, the defect's charge goes from +1 to 0. (+1/0) is shallow: no deeper state of its electron was found, and a hydrogen-like model with a calculated band mass of 0.11 free-electron masses binds it by roughly 0.014 eV. No negative state was found to be stable in the gap.", "Counting from the valence-band top, the study from r²SCAN+rVV10's energies, in HSE06's gap of 1.39 eV on r²SCAN's structure, has (+1/0) shallow, about 0.014 eV from the conduction-band bottom by a hydrogen-like model.", "At a charge of +1, it has 4 Te at 2.77 Å, where Cd had 4 Te at 2.81 Å.", "In HSE06 some of the charge is in a band at a charge of 0, so that state is left out.", "The defect's own relaxation in HSE06 gained 0.01 eV at +1 and 0.01 eV at −1.", "At a charge of −1 the extra electrons spread widely from each of the search's usual starting structures that settled in PBEsol, whose conduction band lies too low. So four distorted starting structures were relaxed again at a k-point where that band lies 0.66 eV higher. The lowest structure that kept those electrons localised was relaxed in r²SCAN+rVV10 at the usual k-point, and kept them there too.", "The levels on the other site are only for information, and are from r²SCAN+rVV10's energies in the first supercell, counted from HSE06's valence-band top. On Cd2 it costs 0.12 eV more in mid-gap, and has (+1/0) shallow, about 0.014 eV from the conduction-band bottom by a hydrogen-like model.", "These further numbers aren't settled. A state at a charge of 0 isn't counted, since some of the charge is in a band. If it is counted, then by HSE06's own states, at +1, 0 and −1, (+1/0) lies 0.48 eV inside the conduction band. The energy of so spread an electron depends on the cell. At its one k-point, the perfect crystal's lowest empty level lies 0.73 eV above the conduction-band bottom, and the electron gains up to 0.06 eV by exchange with itself.", "The remaining notes are on the crystal's structure and ground state.", "The ground state's band edges weren't searched for again with spin–orbit coupling, so its gap with that may be too wide."]}, "run_times": {"this_property": ["Our DFT code, r²SCAN single point, 2 runs (16 atoms): 13 s (16 k-points) and 24 s (4×4×4 k-mesh) on 4 vCPUs (AMD EPYC).", "Our DFT code, r²SCAN single point with band energies, 3 runs (16 atoms): from 15 s (16 k-points, bands at 2 k-points) to 37 s (16 k-points, bands at 22 k-points) on 4 vCPUs (AMD EPYC), summing to 67 s.", "Our DFT code, HSE06 single point with band energies (16 atoms, 3×3×3 k-mesh, bands at 1 k-point): 1.8 min on 16 vCPUs (AMD EPYC).", "Our DFT code, r²SCAN DFPT Γ-point phonons, permittivity and Born charges with their ground state (16 atoms, 4×4×4 k-mesh, 6×6×6 k-mesh for the density and further k-points of its own for the field's response): 3.1 min on 16 vCPUs (AMD EPYC).", "pydefect, finite-size charge corrections, 24 runs: 2 to 4 s each on 4 vCPUs, summing to 62 s.", "Its runs, timed or not, include those on the perfect crystal, and the semilocal search for the defect's structures."]}}